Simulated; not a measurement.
{"formula": "Cu3ZrSe4", "space_group": "Amm2", "property": "orbital make-up of the electronic states", "method": {"name": "r²SCAN, with Löwdin's projections of the states", "program": "our DFT code", "known_error": "In our tests on 61 crystals, our DFT code and VASP agreed within 0.05 eV on a centre and 1 point on a share nine times in ten, but another choice of orbitals often changes a share by 10 to 60% of itself, and typically moves a centre by 0.1 eV, or by 0.3 for an early metal's d and 0.7 for a metal's p."}, "notes": ["Our DFT code projects the states on free atoms' orbitals, made orthogonal by Löwdin's method, and our own script averages over energy, so counts and shares are approximate.", "A shell's centre is the mean energy of the middle 80% of its filled states, over all its element's atoms, and its marks are the means around their 10% and 90% points. Its count includes its share of the bonds, so a formally empty shell has one too.", "Energies are from the Fermi level, and states are counted down to −12 eV, or −17 for Zr 4d and Se 4p. A shell may have gaps between its marks, so its centre is a mean and needn't be a level. Weight in a distant band can pull a mark far out, and the centre too.", "Densities of states are of both spins, and are converged to about 5%, except beside narrow peaks and in dips. Those at the Fermi level are averaged over about 0.1 eV, so beside a steep edge they take in its tail.", "The rest of the states lies in shells that aren't named, such as most elements' outer s, or in no orbital, as between the atoms. Most metals' empty p shells aren't projected on, so their neighbours' counts and shares take in part of that weight.", "These states are calculated without spin–orbit coupling, which would split Se 4p."], "values": {"filled_shells": {"Cu 3d": {"electrons_per_atom": 9.7, "centre_eV": -2.21, "lower_mark_eV": -3.8, "upper_mark_eV": -0.9}, "Zr 4d": {"electrons_per_atom": 2.7, "centre_eV": null, "lower_mark_eV": null, "upper_mark_eV": -0.7}, "Se 4p": {"electrons_per_atom": 4.7, "centre_eV": -3.34, "lower_mark_eV": -5.4, "upper_mark_eV": -0.6}}, "states_at_the_fermi_level_per_eV_per_atom": 0.47, "mean_states_per_eV_per_atom_in_ranges_from_the_fermi_level": {"−1.5 to 0 eV": 0.92, "−0.3 to 0 eV": 0.64, "0 to 0.3 eV": 0.33, "0 to 1.5 eV": 0.18}, "shares_at_the_fermi_level_percent": {"Se 4p": 54, "Cu 3d": 37, "Zr 4d": 5, "the rest": 4}, "states_at_the_fermi_level_per_eV_per_atom_of_its_element": {"Cu 3d": 0.46, "Zr 4d": 0.18, "Se 4p": 0.51}}, "structure": {"cell": {"a": 3.927, "b": 8.828, "c": 9.599}, "sites": [["Cu", "2a", 0, 0, 0], ["Cu", "4e", 0.5, 0.2161, 0.2985], ["Zr", "2a", 0, 0, 0.6564], ["Se", "2b", 0.5, 0, 0.4603], ["Se", "2b", 0.5, 0, 0.8641], ["Se", "4d", 0, 0.2028, 0.1614]], "relaxed_in": "r²SCAN", "starting_structure": "a calculated one from the Alexandria database"}, "ground_state": {"method": "r²SCAN", "program": "our DFT code", "energy_above_hull_meV_per_atom": 80, "magnetic_order": "none"}, "notes_on_the_results": {"notes": ["Part of Zr 4d lies far down, among the s bands, which pull its lower mark down to −9.1 eV, and can pull its centre too, which comes out at −3.19 eV, so neither is given as a value.", "Within 1.5 eV of the Fermi level the density of states, per eV and atom and averaged over about 0.1 eV, is highest (1.09) at the lower end of that range. Within 1.5 eV of the Fermi level it is lowest (0.006) at +0.70 eV."]}, "run_times": {"this_property": ["Our DFT code, r²SCAN single point with density of states (8 atoms, 324 k-points, 1,700-point k-mesh for the density of states): 50 s on 16 vCPUs (Intel Xeon)."]}}